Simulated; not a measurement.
{"formula": "MgMnPa2O8", "space_group": "C2", "property": "band gap", "method": {"name": "HSE06, without phonons or spin–orbit coupling, but for the values that name the coupling", "program": "dft", "known_error": "In our tests on 44 magnetic insulators of 3d metals, HSE06 missed the measured gap, mostly an edge of absorption, by 0.7 eV on average, and was usually too wide."}, "notes": ["Whether the gap is direct is judged in the zone of the magnetic cell, which is twice as large as the crystal's primitive cell and folds its bands.", "Excitations within a partly filled d shell can absorb light far below this gap.", "That is with the moments along c, and is only an estimate, since a magnet's band edges may be other states in the two methods.", "The remaining notes are on the crystal's structure and ground state.", "Few compounds of Pa have been made, so a missing competing phase is likelier than usual.", "r²SCAN can choose the wrong magnetic order, or give one to a crystal that really has none."], "values": {"band_gap_eV": 3.09, "gap_type": "indirect", "least_direct_gap_eV": 3.13, "band_gap_with_spin_orbit_eV": 3.02}, "structure": {"cell": {"a": 6.667, "b": 10.772, "c": 5.004, "beta": 128.93}, "sites": [["Mg", "2a", 0, 0, 0], ["Mn", "2b", 0, 0.833, 0.5], ["Pa", "2a", 0, 0.5452, 0], ["Pa", "2b", 0, 0.2757, 0.5], ["O", "4c", 0.1509, 0.7081, 0.4148], ["O", "4c", 0.1626, 0.1229, 0.8823], ["O", "4c", 0.2436, 0.9396, 0.494], ["O", "4c", 0.249, 0.8735, 0.9777]], "relaxed_in": "r²SCAN", "starting_structure": "a calculated one from the Alexandria database"}, "ground_state": {"method": "r²SCAN", "program": "dft", "energy_above_hull_meV_per_atom": 48, "band_gap_eV": 2.06, "band_gap_with_spin_orbit_eV": 2.0, "magnetic_order": "antiferromagnetic"}, "notes_on_the_results": {"notes": ["The gap with spin–orbit coupling is HSE06's, less the 0.07 eV that the coupling takes from the gap in r²SCAN on this structure.", "The remaining notes are on the crystal's structure and ground state.", "The crystal's relaxation began in space group I-4 with 12 atoms in the primitive cell, and didn't keep that symmetry."]}, "run_times": {"this_property": ["HSE06 single point with band energies (24 atoms, 30 k-points, bands at 8 k-points, spin-polarised): 7.5 min on 16 vCPUs (Intel Xeon)."]}}